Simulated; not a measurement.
{"formula": "Zr6FeAu2", "space_group": "P-62m", "property": "magnetic ground state among collinear orders", "method": {"name": "r²SCAN", "program": "dft", "known_error": "On metals of V to Ni other than oxides and halides in our tests, it told rightly whether a magnet has a net moment or is an antiferromagnet in 82 of 96, made strong magnets' net moments 14% too large on average, and gave moments to 13 of 22 that have no magnetic order. Its competing phases and elements may have used any of our builds. Put on one zero, their energies agreed within 0.13 meV per atom in nine of ten, but about one magnetic run in fifty ended in another state."}, "notes": ["The moments are spins alone, and a site's is that within a sphere whose radius is about 0.4 of its atom's shortest bond.", "A label such as Zr2 counts that element's sites, in the structure's order.", "The values with spin–orbit coupling rest on a further run, with no atom moved and the spins started along c. All the others leave it out.", "Moments that are too large can reverse the polarisation's sign, as they do in iron.", "r²SCAN puts the magnetic metals Cr, Fe and Co too low in energy beside many of their compounds, so one that has been made can seem unstable, most of all where that element is among its competing phases.", "In our tests r²SCAN made most magnetic metals' net moments too large, a few by over half. A weak moment can be several times too large, and even a large one may not be real."], "caution": "Some of these results are doubtful; see the notes after them.", "values": {"magnetic_order": "ferrimagnetic", "kind_of_order_is_decided_in_this_method": false, "net_moment_μB_per_formula_unit": 0.11, "magnetisation_T": 0.007, "site_moments_μB": {"Zr2": -0.1, "Fe": 0.89}, "spin_polarisation_at_fermi_level_percent": -7, "with_spin_orbit": {"sizes_of_spin_moments_μB": {"Fe": 0.86}, "net_spin_moment_μB_per_formula_unit": 0.03}, "without_it_on_the_same_k_points": {"sizes_of_spin_moments_μB": {"Fe": 0.91}, "net_spin_moment_μB_per_formula_unit": 0.1}, "list_of_orders": [{"order": "parallel spins on Fe", "energy_meV_per_magnetic_atom": 0}, {"order": "spins opposed in half of the Fe–Fe pairs at 3.39 Å and none at 7.87 Å", "energy_meV_per_magnetic_atom": 1.5}, {"order": "spins opposed in half of the Fe–Fe pairs at 3.39 Å and 2/3 at 7.87 Å (0.6 μB on Fe)", "energy_meV_per_magnetic_atom": 3.8}, {"order": "spins opposed in none of the Fe–Fe pairs at 3.39 Å and 2/3 at 7.87 Å (0.6 μB on Fe)", "energy_meV_per_magnetic_atom": 4.5}, {"order": "spins opposed in all of the Fe–Fe pairs at 3.39 Å and 2/3 at 7.87 Å (0.3 μB on Fe)", "energy_meV_per_magnetic_atom": 5.6}]}, "structure": {"cell": {"a": 7.872, "c": 3.395}, "sites": [["Zr", "3f", 0.4008, 0, 0], ["Zr", "3g", 0.7591, 0, 0.5], ["Fe", "1a", 0, 0, 0], ["Au", "2d", "1/3", "2/3", 0.5]], "relaxed_in": "r²SCAN", "starting_structure": "a calculated one from the Alexandria database"}, "ground_state": {"method": "r²SCAN", "program": "dft", "energy_above_hull_meV_per_atom": 78}, "notes_on_the_results": {"notes": ["By their coarse meshes of k-points, the list's energies can be several meV off.", "The polarisation is averaged over about 0.1 eV, and is negative since it favours the minority spin.", "The magnetic order is undecided, since the lowest states are too close to rank with confidence. The values are for one of them. The sites' moments are largely cancelled by an opposed spin that is spread over the other atoms and between them. DFT often gives a metal weak moments that the real one lacks, so this one's may not be real.", "This is the lowest state found from 11 collinear starts. The list's distances and energies, per Fe, are from rougher runs with fewer k-points, on the structure relaxed from parallel spins. The list leaves out further states, from +6.0 up."]}}